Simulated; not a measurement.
{"formula": "SiI4", "space_group": "Pa-3", "property": "relaxed structure and ground state", "method": {"name": "vdW-DF-cx", "program": "VASP 6.6.1", "in_general": "The crystal is relaxed with density functional theory in VASP, a plane-wave PAW code, using vdW-DF-cx, a nonlocal van der Waals functional, with spin. DFT starts from a learned potential's guess (PET-MAD or PET-OMat) where that lies near the starting structure, and from the starting structure too where the guess goes far. A few collinear magnetic orders are tried wherever a moment survives, and the relaxation keeps the starting symmetry unless such an order lowers it. All this is at 0 K, for perfectly ordered crystals, without zero-point energy, spin–orbit coupling or a Hubbard U. VASP gives the energies, forces and stresses, and our own optimiser moves the atoms and the cell, with the stress corrected for the finite cutoff.", "caveats": ["Spin–orbit coupling, which is left out, may narrow this gap. In our tests on 207 iodides, pooled over methods from PBE and r²SCAN to hybrids and G₀W₀, it took 0.2 eV off the gap in the median, and up to 0.5."]}, "values": {"volume_Å3_per_atom": 40.68, "density_g_per_cm3": 4.37, "formation_energy_eV_per_atom": -0.315, "band_gap_eV": 2.58, "least_direct_gap_eV": 2.58, "magnetic_order": "none"}, "structure": {"cell": {"a": 11.762}, "sites": [["Si", "8c", 0.1294, 0.1294, 0.1294], ["I", "8c", 0.2497, 0.2497, 0.2497], ["I", "24d", 0.0043, 0.2506, 0.0138]], "relaxed_in": "vdW-DF-cx", "starting_structure": "a measured one from the Crystallography Open Database", "before_relaxation": {"space_group": "Pa-3", "cell": {"a": 11.98}, "sites": [["Si", "8c", 0.1307, 0.1307, 0.1307], ["I", "8c", 0.2471, 0.2471, 0.2471], ["I", "24d", 0.0081, 0.248, 0.02]]}}, "measured": ["Measured at an unlisted temperature: a = 11.980 Å (Monatshefte für Chemie 131, 813, 2000; COD 1525681). The relaxed volume is 5.4% smaller. In the measured cell, the relaxed fractional coordinates put every atom within 0.10 Å of its measured place."], "notes_on_the_results": {"notes": ["Relaxed SiI₄: space group Pa-3, 40 atoms in the primitive cell, 40.68 Å³ per atom, 4.37 g/cm³", "Neighbours: Si has 4 I (1 at 2.45 and 3 at 2.46 Å) [SiI₄ tetrahedron]. I1 has 1 Si at 2.45 Å. I2 has 1 Si at 2.46 Å.", "The strongest bonds, judged by their lengths, form separate SiI₄ groups, and the shortest contact between those is I–I at 4.08 Å.", "Formation energy: −0.315 eV per atom, from Si (space group Fd-3m) and solid I₂ (space group Cmce).", "Magnetism: no moments survive from a start with parallel spins.", "Band gap (vdW-DF-cx): 2.58 eV, direct, at Γ. Spin–orbit coupling, which is left out, may narrow this gap. In our tests on 207 iodides, pooled over methods from PBE and r²SCAN to hybrids and G₀W₀, it took 0.2 eV off the gap in the median, and up to 0.5."]}, "run_times": {"this_calculation": ["VASP, vdW-DF-cx single point (40 atoms, 4 k-points, spin-polarised, light settings): 6.2 min on 32 vCPUs (Intel Xeon).", "The learned potential PET-OMat, finite-difference Hessian to precondition DFT's relaxation, 2 runs (40 atoms): 8 s each on 4 vCPUs (Intel Xeon).", "VASP, vdW-DF-cx relaxation, 2 runs (40 atoms): 19 min (4 k-points, 6 steps) and 27 min (3×3×3 k-mesh, 5 steps) on 32 vCPUs (Intel Xeon).", "VASP, vdW-DF-cx single point with band energies (40 atoms, 2×2×2 k-mesh, bands at 8 k-points): 4.5 min on 32 vCPUs (Intel Xeon).", "Together these used 30 vCPU-hours."]}}